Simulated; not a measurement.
{"formula": "Sr8Sb5Br", "space_group": "I-4", "property": "band gap", "method": {"name": "HSE06, without phonons or spin–orbit coupling, but for the values that name the coupling", "program": "dft", "known_error": "In our tests on 150 semiconductors to which it gave 1 to 4 eV, HSE06 missed the measured gap by 0.3 eV on average, and was up to about 1 eV too narrow in ionic ones."}, "notes": ["The change that spin–orbit coupling makes to the gap is from HSE06 made self-consistent with it.", "In our tests on 16 gaps under 4 eV, HSE06 with the coupling was 0.2 eV narrower than measured on average, and it can be 1 eV narrower in an ionic crystal."], "structure": {"cell": {"a": 9.913, "c": 9.979}, "sites": [["Sr", "8g", 0.0715, 0.1727, 0.3003], ["Sr", "8g", 0.0758, 0.3158, 0.9323], ["Sb", "2a", 0, 0, 0], ["Sb", "8g", 0.1309, 0.2495, 0.6173], ["Br", "2c", 0, 0.5, 0.25]], "relaxed_in": "r²SCAN+rVV10", "starting_structure": "a calculated one from the Alexandria database"}, "values": {"band_gap_eV": 1.57, "gap_type": "direct", "valence_top_at": "Γ", "conduction_bottom_at": "Γ", "least_direct_gap_eV": 1.57, "band_gap_with_spin_orbit_eV": 1.4, "least_direct_gap_with_spin_orbit_eV": 1.4}, "ground_state": {"method": "r²SCAN+rVV10", "program": "dft", "energy_above_hull_meV_per_atom": 7, "band_gap_eV": 1.38, "band_gap_with_spin_orbit_eV": 1.23, "magnetic_order": "none"}, "run_times": {"this_property": ["HSE06 single point with band energies (14 atoms, 32 k-points, bands at 1 k-point): 28 s on 16 vCPUs (Intel Xeon).", "HSE06 single point (14 atoms, 2×2×2 k-mesh): 10 s on 16 vCPUs (Intel Xeon).", "HSE06+SOC single point (14 atoms, 2×2×2 k-mesh): 39 s on 16 vCPUs (AMD EPYC).", "Together these used 21 vCPU-minutes."]}}